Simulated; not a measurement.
{"formula": "As2Se3", "space_group": "P2_1/c", "property": "core-level shift in X-ray photoemission", "of": {"line": "Se 3d", "reference": "2H-NbSe₂, in space group 194"}, "method": {"name": "r²SCAN without spin–orbit coupling, with a core electron taken out of one atom in a supercell of 60 atoms, and the valence electrons relaxed (ΔSCF). Our own script subtracts the reference crystal's result", "program": "VASP 6.6.1, with our DFT code and pydefect 0.10.1 for a charged supercell's images", "known_error": "In our tests on 31 lines of mostly covalent crystals with a gap and no oxygen or halogen, it missed the measured shifts by 0.3 eV on average, usually too high, and by about 0.9 in diamond, AlN and ZnS, while in ionic oxides most shifts were about 1 eV too high."}, "notes": ["The hole leaves the supercell charged. The screening part includes a correction of +0.20 eV for its periodic images, with the electrons' permittivity of 7.0 to 11.2 that our DFT code gives in r²SCAN.", "Counted from the valence band's top, as the known error's measurements of such crystals are too, a shift tells as much of that top as of the atom's charge. Counted from the Fermi level, as most spectra are, the line would lie higher by up to that top's real distance from the conduction band. The top is r²SCAN's, whose error differs between kinds of state, so a small shift between two crystals with unlike tops may be the functional's.", "The sites of Se are numbered as the structure lists them, and a value without a site is the mean over its atoms.", "A positive shift is a higher binding energy than the reference's. The initial-state part is from the level's depth in the ground state, and the screening part is positive where the hole is screened less well than in the reference. Satellites, vibrations and surfaces are left out.", "The level's depth is from the crystal's own cell, and the screening part from two runs of the supercell with the same settings, with the hole and without. There the hole's atom is a species of its own, and the others may have softer PAW files.", "The reference was calculated at its measured structure.", "The remaining notes are on the crystal's structure and ground state.", "The gap in r²SCAN+rVV10 is typically 20 to 30% too narrow, by our tests."], "values": {"binding_energy_from_the_valence_band_top_eV": 53.6, "binding_energy_shift_eV": 0.5, "initial_state_part_eV": 0.15, "screening_part_eV": 0.36, "binding_energy_from_the_valence_band_top_by_site_eV": {"Se1": 53.6, "Se2": 53.67, "Se3": 53.54}, "binding_energy_shift_by_site_eV": {"Se1": 0.5, "Se2": 0.57, "Se3": 0.44}, "initial_state_part_by_site_eV": {"Se1": 0.11, "Se2": 0.21, "Se3": 0.13}, "screening_part_by_site_eV": {"Se1": 0.38, "Se2": 0.37, "Se3": 0.32}, "counted_from": "the valence band's top", "reference_counted_from": "the Fermi level"}, "structure": {"cell": {"a": 4.327, "b": 10.001, "c": 12.799, "beta": 109.23}, "sites": [["As", "4e", 0.1074, 0.1756, 0.4892], ["As", "4e", 0.374, 0.1972, 0.7646], ["Se", "4e", 0.1291, 0.6195, 0.5972], ["Se", "4e", 0.3164, 0.0914, 0.3468], ["Se", "4e", 0.4409, 0.7022, 0.3782]], "relaxed_in": "r²SCAN+rVV10", "starting_structure": "a measured one from the Crystallography Open Database"}, "ground_state": {"method": "r²SCAN+rVV10", "program": "our DFT code", "energy_above_hull_meV_per_atom": 0, "magnetic_order": "none"}, "run_times": {"this_property": ["Our DFT code, r²SCAN DFPT permittivity and Born charges with their ground state (20 atoms, 40 k-points, further k-points of its own for the field's response): 2.4 min on 16 vCPUs (AMD EPYC).", "pydefect, image-charge correction: 1 s on 4 vCPUs (AMD EPYC).", "Its runs, timed or not, include those on its reference."]}}